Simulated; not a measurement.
{"series": "Core levels after a step on α-cristobalite SiO₂(101) with 4.9 single silanols per nm²: first MCl₅ binds at O–H and loses Cl as HCl; and in this step NH₃ replaces the grafted group's Cl with NH₂, releasing HCl", "what_changes": "the central atom M", "about": "These values are gathered from the members' own records, and the series may have further members that aren't given here. A pair of members is compared in the methods that have both. The methods disagree on it if two put it in opposite orders, each by more than any stated margin, and it's otherwise too close to tell if one is within that margin. Signs are counted likewise. A percentage is null where the mean size is within the margin. Agreement between methods doesn't show that they're right.", "quantities": [{"quantity": "Cl 2p3/2 binding energy from the clean face's vacuum level, in eV", "methods_and_checks": ["Plane-wave PAW DFT in VASP 6.6.1, as the difference of total energies with and without a core hole, corrected on a surface for the hole's periodic images. Each functional takes the same structure, which r²SCAN+rVV10 in our DFT code relaxed, mostly from a learned potential's proposal. Each element's binding energies are tied to one measured line, so the functionals' agreement on their size shows little, and it's their changes between members that test them. The runs have a frozen core, and on our test molecules r²SCAN's 2p shifts of Al, Si, P and S were on average 6 to 7% larger than all-electron PySCF's, by up to 0.6 eV, and some metals' were off by as large a share or more. A small shift whose initial- and final-state parts nearly cancel can be off by a larger one. A member with unlike atoms of an element gives the sort that its note names. Unless the quantity names an element, that atom can be of another element from one member to the next, as the one that binds comes first. Outside metals each face has its own zero, its vacuum level, so a change of binding energy between faces includes that of their potentials, and spectra wouldn't show it as it stands. Members can differ in their site and coverage, and their own records have the known errors."], "members": [{"member": "Mo", "note": "2p3/2 of Cl in Cl3H2MoN, bonded to Mo; the mean of 1 at 204.54 and 2 at 205.11 in r²SCAN; its sort is unchecked against measurements", "r²SCAN": 204.92, "HSE06": 204.98, "PBEsol": 204.93}, {"member": "Ta", "note": "2p3/2 of Cl in Cl3H2NTa, bonded to Ta; its sort is unchecked against measurements", "r²SCAN": 204.61, "HSE06": 204.63, "PBEsol": 204.61}, {"member": "W", "note": "2p3/2 of Cl in Cl3H2NW, bonded to W; its sort is unchecked against measurements", "r²SCAN": 204.36, "HSE06": 204.41, "PBEsol": 204.37}], "agreement": {"margin": 0.1, "all methods": {"on_each_member's_sign": {"agree": 3, "disagree": 0}, "on_each_pair's_order": {"agree": 3, "disagree": 0}}, "HSE06 against r²SCAN": {"on_each_member's_sign": {"agree": 3, "disagree": 0}, "on_each_pair's_order": {"agree": 3, "disagree": 0}, "mean_difference": 0.0433, "mean_absolute_difference_as_percent_of_the_mean_size": 0.0, "mean_absolute_difference_in_changes_between_members_as_percent_of_their_mean_size": 7.1}, "PBEsol against r²SCAN": {"on_each_member's_sign": {"agree": 3, "disagree": 0}, "on_each_pair's_order": {"agree": 3, "disagree": 0}, "mean_difference": 0.00667, "mean_absolute_difference_as_percent_of_the_mean_size": 0.0, "mean_absolute_difference_in_changes_between_members_as_percent_of_their_mean_size": 1.8}}}, {"quantity": "N 1s binding energy from the clean face's vacuum level, in eV", "methods_and_checks": ["Plane-wave PAW DFT in VASP 6.6.1, as the difference of total energies with and without a core hole, corrected on a surface for the hole's periodic images. Each functional takes the same structure, which r²SCAN+rVV10 in our DFT code relaxed, mostly from a learned potential's proposal. Each element's binding energies are tied to one measured line, so the functionals' agreement on their size shows little, and it's their changes between members that test them. The runs have a frozen core, and on our test molecules r²SCAN's 2p shifts of Al, Si, P and S were on average 6 to 7% larger than all-electron PySCF's, by up to 0.6 eV, and some metals' were off by as large a share or more. A small shift whose initial- and final-state parts nearly cancel can be off by a larger one. A member with unlike atoms of an element gives the sort that its note names. Unless the quantity names an element, that atom can be of another element from one member to the next, as the one that binds comes first. Outside metals each face has its own zero, its vacuum level, so a change of binding energy between faces includes that of their potentials, and spectra wouldn't show it as it stands. Members can differ in their site and coverage, and their own records have the known errors."], "members": [{"member": "Mo", "note": "1s of N in Cl3H2MoN, bonded to 2 H and Mo; its sort is unchecked against measurements", "r²SCAN": 404.45, "HSE06": 404.52, "PBEsol": 404.44}, {"member": "Ta", "note": "1s of N in Cl3H2NTa, bonded to 2 H and Ta; its sort is unchecked against measurements", "r²SCAN": 404.55, "HSE06": 404.61, "PBEsol": 404.53}, {"member": "W", "note": "1s of N in Cl3H2NW, bonded to 2 H and W; its sort is unchecked against measurements", "r²SCAN": 404.38, "HSE06": 404.46, "PBEsol": 404.35}], "agreement": {"margin": 0.1, "all methods": {"on_each_member's_sign": {"agree": 3, "disagree": 0}, "on_each_pair's_order": {"agree": 1, "disagree": 0, "too_close_to_tell": 2}}, "HSE06 against r²SCAN": {"on_each_member's_sign": {"agree": 3, "disagree": 0}, "on_each_pair's_order": {"agree": 1, "disagree": 0, "too_close_to_tell": 2}, "mean_difference": 0.07, "mean_absolute_difference_as_percent_of_the_mean_size": 0.0, "mean_absolute_difference_in_changes_between_members_as_percent_of_their_mean_size": 11.8}, "PBEsol against r²SCAN": {"on_each_member's_sign": {"agree": 3, "disagree": 0}, "on_each_pair's_order": {"agree": 1, "disagree": 0, "too_close_to_tell": 2}, "mean_difference": -0.02, "mean_absolute_difference_as_percent_of_the_mean_size": 0.0, "mean_absolute_difference_in_changes_between_members_as_percent_of_their_mean_size": 11.8}}}, {"quantity": "shift from the substrate's own line, of a surface atom that the species has changed, in eV", "methods_and_checks": ["Plane-wave PAW DFT in VASP 6.6.1, as the difference of total energies with and without a core hole, corrected on a surface for the hole's periodic images. Each functional takes the same structure, which r²SCAN+rVV10 in our DFT code relaxed, mostly from a learned potential's proposal. Each element's binding energies are tied to one measured line, so the functionals' agreement on their size shows little, and it's their changes between members that test them. The runs have a frozen core, and on our test molecules r²SCAN's 2p shifts of Al, Si, P and S were on average 6 to 7% larger than all-electron PySCF's, by up to 0.6 eV, and some metals' were off by as large a share or more. A small shift whose initial- and final-state parts nearly cancel can be off by a larger one. A member with unlike atoms of an element gives the sort that its note names. Unless the quantity names an element, that atom can be of another element from one member to the next, as the one that binds comes first. Outside metals each face has its own zero, its vacuum level, so a change of binding energy between faces includes that of their potentials, and spectra wouldn't show it as it stands. Members can differ in their site and coverage, and their own records have the known errors."], "members": [{"member": "Mo", "note": "1s of surface O bonded to Si, and to Mo of the species; its sort is unchecked against measurements", "r²SCAN": 0.37, "HSE06": 0.39, "PBEsol": 0.4}, {"member": "Ta", "note": "1s of surface O bonded to Si, and to Ta of the species; its sort is unchecked against measurements", "r²SCAN": -0.48, "HSE06": -0.48, "PBEsol": -0.44}, {"member": "W", "note": "1s of surface O bonded to Si, and to W of the species; its sort is unchecked against measurements", "r²SCAN": -0.66, "HSE06": -0.64, "PBEsol": -0.61}], "agreement": {"margin": 0.1, "all methods": {"on_each_member's_sign": {"agree": 3, "disagree": 0}, "on_each_pair's_order": {"agree": 3, "disagree": 0}}, "HSE06 against r²SCAN": {"on_each_member's_sign": {"agree": 3, "disagree": 0}, "on_each_pair's_order": {"agree": 3, "disagree": 0}, "mean_difference": 0.0133, "mean_absolute_difference_as_percent_of_the_mean_size": 2.6, "mean_absolute_difference_in_changes_between_members_as_percent_of_their_mean_size": 1.9}, "PBEsol against r²SCAN": {"on_each_member's_sign": {"agree": 3, "disagree": 0}, "on_each_pair's_order": {"agree": 3, "disagree": 0}, "mean_difference": 0.04, "mean_absolute_difference_as_percent_of_the_mean_size": 7.9, "mean_absolute_difference_in_changes_between_members_as_percent_of_their_mean_size": 1.9}}}]}